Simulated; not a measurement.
{"formula": "HgSnS", "space_group": "P2_1/m", "property": "surface energy and work function", "of": {"face": "(1 0 0)", "terminations": ["half a plane of Hg, with Hg at 0.84 Å beneath it as cut", "half a plane of Hg, with Sn at 1.01 Å beneath it as cut"]}, "method": {"name": "r²SCAN+rVV10 on a slab", "program": "dft", "known_error": "In our r²SCAN tests, work functions were 0.2 eV too low on average and up to 0.7 (37 faces of 16 crystals), and five elements' mean surface energies within 21% of measurement; compounds' are untested."}, "notes": ["The surface stress is rough: in our test on one face of a metal, it went from 0.8 to 1.9 N/m with the mesh and the thickness.", "The cut leaves half of one plane on each side, and a face that ends in a whole plane can have very different values.", "The cut breaks 12.4 Hg–Sn (3.21 to 3.33 Å), 3.5 Hg–Hg (3.05 Å) and 1.8 Hg–S (3.16 Å) bonds per nm², for the two new faces together.", "The slab's two sides differ, so its energy and stress are their means, and any pair of numbers is in the order of the terminations.", "The slab is bare and stoichiometric. A learned potential (PET-OMat) chose its cut and starting positions, from which r²SCAN+rVV10 relaxed it, with its middle held. A reconstruction may have been missed, and no other thickness was tried.", "The values leave out spin–orbit coupling."], "caution": "Some of these results are doubtful; see the notes after them.", "structure": {"cell": {"a": 6.29, "b": 3.923, "c": 7.184, "beta": 112.18}, "sites": [["Hg", "2e", 0.072, 0.25, 0.3725], ["Sn", "2e", 0.2454, 0.25, 0.005], ["S", "2e", 0.5005, 0.25, 0.7837]], "relaxed_in": "r²SCAN+rVV10", "starting_structure": "a calculated one from the Alexandria database", "slab": {"atoms": 36, "thickness_A": 17.5, "surface_cell": {"a": 3.92, "b": 14.37, "gamma": 90.0}}}, "values": {"mean_surface_energy_J_per_m2": 0.31, "work_function_eV": null, "mean_tensile_surface_stress_averaged_over_directions_N_per_m": 0.4, "outer_atoms_move_out_from_slab_middle_A": [{"Hg": -0.37}, {"Hg": -0.02}]}, "ground_state": {"method": "r²SCAN+rVV10", "program": "dft", "energy_above_hull_meV_per_atom": 92, "magnetic_order": "none"}, "notes_on_the_results": {"notes": ["The crystal has next to no gap, but the slab has one of 0.23 eV, and its Fermi level is taken at the middle of that. So its levels are unreliable, and aren't given as values.", "The atoms of so soft a crystal can stay where the learned potential left them, with forces under the limit, so the outer atoms' moves are unsure.", "Another cut of this face gives 0.27 J/m², as the mean of its two sides.", "Another cut of this face gives 0.34 J/m².", "The remaining notes are on the crystal's structure and ground state.", "The ground state's bands, in r²SCAN+rVV10, touch or overlap only slightly, and that functional can close a real gap."]}, "run_times": {"this_property": ["The learned potential PET-OMat, first guess at the structure, which DFT may not use (6 atoms): 6 s on 4 vCPUs (Intel Xeon).", "The learned potential PET-OMat, screening and relaxations of candidate slabs, 3 runs (at most 128 atoms): from 30 s (1 face) to 97 s (12 faces) on 16 vCPUs, summing to 2.7 min.", "r²SCAN+rVV10 relaxation in a fixed cell, 5 runs (cell with vacuum): from 26 s (12 atoms, 60 k-points, 7 steps) to 98 s (36 atoms, 30 k-points, 6 steps) on 16 vCPUs (AMD EPYC), summing to 3.9 min.", "r²SCAN+rVV10 single point, 9 runs: from 15 s (6 atoms, 1,344 k-points) to 97 s (36 atoms, 56 k-points, cell with vacuum) on 16 vCPUs (AMD EPYC), summing to 4.9 min.", "r²SCAN+rVV10 single point with band energies, 5 runs (cell with vacuum): from 20 s (12 atoms, 126 k-points, bands at 26 k-points) to 1.9 min (36 atoms, 56 k-points, bands at 21 k-points) on 16 vCPUs (AMD EPYC), summing to 4.2 min.", "Together these used 4.2 vCPU-hours.", "These runs were for 5 cuts of its faces together."]}}